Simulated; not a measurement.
{"formula": "ZrTaO4", "space_group": "I4_1md", "property": "orbital make-up of the electronic states", "method": {"name": "r²SCAN, with Löwdin's projections of the states", "program": "our DFT code", "known_error": "In our tests on 61 crystals, our DFT code and VASP agreed within 0.05 eV on a centre and 1 point on a share nine times in ten, but another choice of orbitals often changes a share by 10 to 60% of itself, and typically moves a centre by 0.1 eV, or by 0.3 for an early metal's d and 0.7 for a metal's p."}, "notes": ["Our DFT code projects the states on free atoms' orbitals, made orthogonal by Löwdin's method, and our own script averages over energy, so counts and shares are approximate.", "A shell's centre is the mean energy of the middle 80% of its filled states, over all its element's atoms, and its marks are the means around their 10% and 90% points. Its count includes its share of the bonds, so a formally empty shell has one too.", "What a shell has below the lowest energy that is counted, as in the 2s bands of N, O and F, is left out, so its count can be short.", "Energies are from the valence-band top, and states are counted down to −12 eV. A shell may have gaps between its marks, so its centre is a mean and needn't be a level. Weight in a distant band can pull a mark far out, and the centre too.", "The shares of the highest filled and the lowest empty state are means over any states that are degenerate with them. Those within 0.3 eV can differ, since a flatter band nearby can outweigh that state.", "The rest of the states lies in shells that aren't named, such as most elements' outer s, or in no orbital, as between the atoms. Most metals' empty p shells aren't projected on, so their neighbours' counts and shares take in part of that weight.", "These states are calculated without spin–orbit coupling, which would split Ta 5d, and could mix or swap the make-up of the band edges.", "The remaining notes are on the crystal's structure and ground state.", "The ground state's two gaps alone don't show whether spin–orbit coupling has inverted the bands.", "r²SCAN can choose the wrong magnetic order, or give one to a crystal that really has none."], "caution": "The crystal's structure or ground state is in some doubt; see the notes after the results.", "structure": {"cell": {"a": 6.875, "c": 6.262}, "sites": [["Zr", "4a", 0, 0, 0], ["Ta", "4a", 0, 0, 0.4962], ["O", "8b", 0, 0.292, 0.5167], ["O", "8b", 0, 0.3025, 0.991]], "relaxed_in": "r²SCAN", "starting_structure": "a calculated one from the Alexandria database"}, "values": {"filled_shells": {"Zr 4d": {"electrons_per_atom": 1.8, "centre_eV": -6.35, "lower_mark_eV": -8.4, "upper_mark_eV": -1.0}, "Ta 5d": {"electrons_per_atom": 2.5, "centre_eV": -6.2, "lower_mark_eV": -8.7, "upper_mark_eV": -0.2}, "O 2p": {"electrons_per_atom": 4.9, "centre_eV": -6.24, "lower_mark_eV": -8.3, "upper_mark_eV": -4.6}}, "shares_within_0.3_eV_of_the_valence_band_top_percent": {"Ta 5d": 56, "Zr 4d": 27, "O 2p": 14, "the rest": 4}, "shares_within_0.3_eV_of_the_conduction_band_bottom_percent": {"Ta 5d": 63, "Zr 4d": 24, "O 2p": 11, "the rest": 3}, "shares_of_the_highest_filled_state_percent": {"Ta 5d": 54, "Zr 4d": 25, "O 2p": 17, "the rest": 4}, "shares_of_the_lowest_empty_state_percent": {"Ta 5d": 58, "Zr 4d": 30, "O 2p": 10, "the rest": 3}}, "ground_state": {"method": "r²SCAN", "program": "our DFT code", "energy_above_hull_meV_per_atom": 114, "magnetic_order": "antiferromagnetic"}, "notes_on_the_results": {"notes": ["The remaining notes are on the crystal's structure and ground state.", "In its magnetic order, a distortion strains the crystal by up to 0.3% and shifts atoms by up to 0.07 Å, which is averaged out in the structure that is given.", "In r²SCAN, a gap as narrow as this crystal's is often half the real one, or less."]}, "run_times": {"this_property": ["Our DFT code, r²SCAN single point with density of states (24 atoms, 144 k-points, 600-point k-mesh for the density of states, spin-polarised): 3.8 min on 16 vCPUs (AMD EPYC)."]}}